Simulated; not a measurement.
{"formula": "LaSe2", "space_group": "P2_1/c", "property": "point defect", "of": {"defect": "Br on Se's site", "site": ["Se", "4e", 0.1344, 0.7418, 0.1253]}, "method": {"name": "r²SCAN+rVV10 supercell at one k-point, searched from several starting structures in PBEsol, corrected for its size, and set against HSE06's band edges", "program": "VASP 6.6.1, with our DFT code for the band edges and the permittivity, and pydefect 0.10.1 for the correction", "known_error": "Twenty donors' levels were 0.15 eV from measured ones on average, but the seven deeper than 0.1 eV were 0.4 off and the worst 1.4; formation energies were 0.5 eV off for Schottky and Frenkel pairs, nearly all in halides, and a like calculation of neutral oxygen vacancies was 0.8 eV off."}, "notes": ["Br₂ is taken as no richer than at 1000 K and 1 bar, and all else is at 0 K.", "Only the nearest neighbours are listed, so longer bonds may be left out."], "caution": "Some of these results are doubtful; see the notes after them.", "structure": {"cell": {"a": 8.585, "b": 4.262, "c": 8.516, "beta": 90.16}, "sites": [["La", "4e", 0.2236, 0.2211, 0.3727], ["Se", "4e", 0.1344, 0.7418, 0.1253], ["Se", "4e", 0.4978, 0.6762, 0.384]], "relaxed_in": "r²SCAN+rVV10", "starting_structure": "a calculated one from the Materials Project"}, "values": {"host_band_gap_eV": 0.68, "stable_charges": [1, 0], "further_charges_may_be_stable": true, "transition_levels": [{"charges": "+1/0", "above_valence_band_eV": 0.67, "below_conduction_band_eV": 0.01, "kind": "shallow donor"}], "formation_energy_with_fermi_level_at_valence_band_top_eV": {"+1": 0.29, "0": 0.96}, "formation_energy_with_fermi_level_in_mid_gap_eV": 0.63, "growth_for_these_energies": {"favours_the_defect": "most", "chemical_potentials_from_elements_at_0_K_eV": {"Br": -1.24, "Se": -0.32}, "in_equilibrium_with": ["solid La₁₀Se₁₉ from the Materials Project", "solid LaBr₃ from the Materials Project"]}}, "ground_state": {"method": "r²SCAN+rVV10", "program": "our DFT code", "energy_above_hull_meV_per_atom": 0, "magnetic_order": "none"}, "notes_on_the_results": {"notes": ["Charges from +1 to −1 were calculated, in a supercell of 48 atoms whose images lie 12.0 Å apart. There, at one mean-value k-point, away from Γ, VASP relaxed nine defect structures with PBEsol, and then, with r²SCAN+rVV10, the best at each charge that the defect held. A relaxation stops, often at its first step in the second functional, once it is predicted to gain under 4 meV more in the first or 8 meV in the second, and that gain is counted. One that runs out of steps may have up to 50 meV left. The size correction (after Kumagai and Oba) uses a static permittivity of 17 to 41 by axis. Of two sites it is on the one that is lowest at a charge of +1, by 0.04 eV in PBEsol. Its other charges were started only there, and on another site its levels may differ.", "Aligned by the mean electrostatic potential, HSE06's valence-band top lies 0.18 eV below r²SCAN+rVV10's, and its conduction-band bottom 0.05 eV above r²SCAN+rVV10's, whose gap is 0.44 eV with the supercell's settings. Unless it is said below, a deep level stays put while those edges move, so its depth changes by that edge's shift.", "The level (+1/0) is shallow: no deeper state of its electron was found by a search that began in PBEsol, and a hydrogen-like model with a calculated band mass of 0.41 free-electron masses binds it by under 0.01 eV.", "At a charge of +1, it has 5 La at 3.13 to 3.34 Å and 6 Se at 3.67 to 3.78 Å, where Se had 5 La at 3.02 to 3.23 Å and 6 Se at 3.66 to 3.83 Å.", "Much of the conduction-band bottom lies on La, whose 4f levels r²SCAN+rVV10 misplaces, so the defect's levels are less sure than usual. At a charge of −1 the extra electrons spread widely from each of the search's usual starting structures that settled in PBEsol, whose conduction band lies too low. So four distorted starting structures were relaxed again at a k-point where that band lies 0.13 eV higher. None gave a settled structure with those electrons localised in the gap. A DX centre isn't ruled out.", "The remaining notes are on the crystal's structure and ground state.", "In r²SCAN+rVV10, a gap as narrow as this crystal's is often half the real one, or less."]}, "run_times": {"this_property": ["Our DFT code, r²SCAN single point, 2 runs (12 atoms): 10 s (36 k-points) and 18 s (108 k-points) on 4 vCPUs (AMD EPYC).", "Our DFT code, r²SCAN single point with band energies (12 atoms, 72 k-points, bands at 147 k-points): 20 s on 16 vCPUs (AMD EPYC).", "Our DFT code, r²SCAN single point with band energies, 3 runs (12 atoms, 72 k-points): from 13 s (bands at 4 k-points) to 19 s (bands at 31 k-points) on 4 vCPUs (AMD EPYC), summing to 49 s.", "Our DFT code, HSE06 single point with band energies (12 atoms, 72 k-points, bands at 2 k-points): 6.6 min on 16 vCPUs (AMD EPYC).", "Our DFT code, r²SCAN DFPT Γ-point phonons, permittivity and Born charges with their ground state (12 atoms, 72 k-points, 270-point k-mesh for the density and further k-points of its own for the field's response): 4.4 min on 16 vCPUs (AMD EPYC).", "pydefect, finite-size charge corrections, 8 runs: 2 s each on 4 vCPUs (AMD EPYC), summing to 16 s.", "Its runs, timed or not, include those on the perfect crystal, and any on an element, but not those behind its hull of competing phases."]}}